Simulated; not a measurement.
{"material": "amorphous Sb₅₆Te₄₄", "nominal_atomic_percent": {"Sb": 56.0, "Te": 44.0}, "how_its_cells_were_made": "A learned potential (a NEP) cooled 6 melts of about 100 atoms (starting temperature 1200 K) at 0.7 to 6.3 K/ps, under 0.3 GPa, and another, PET-MAD, annealed them. VASP, in r²SCAN+rVV10 without spin, then relaxed each glass's atoms and volume at 0 K. The melts were cooled under a load, which was chosen to bring six trial glasses near their measured densities. So fast a quench leaves more disorder than a real glass has, and the composition may really crystallise or unmix.", "cell": "Number 4 of 6. One cell's values scatter about the glass's.", "atoms_in_the_cell": {"Sb": 56, "Te": 44}, "structure": {"method": "A learned potential's quench, last relaxed in r²SCAN+rVV10 by our DFT code.", "cubic_cell_side_angstrom": 15.158, "positions_angstrom": {"Sb": [[3.32, 6.94, 11.86], [2.58, 6.14, 9.18], [13.74, 2.72, 5.17], [7.65, 11.11, 0.9], [12.28, 15.1, 14.74], [11.29, 2.99, 11.87], [6.13, 10.55, 5.77], [5.65, 5.05, 1.84], [12.65, 12.95, 3.89], [14.61, 0.0, 5.85], [14.32, 6.87, 5.38], [3.21, 2.65, 12.37], [0.69, 6.31, 12.84], [9.65, 11.33, 12.27], [0.85, 8.84, 8.16], [1.54, 15.0, 11.27], [8.52, 10.95, 4.19], [2.0, 4.67, 3.51], [4.24, 1.26, 1.54], [6.76, 1.52, 7.89], [3.92, 6.79, 5.98], [9.65, 2.39, 0.6], [2.0, 2.07, 14.96], [5.42, 0.73, 12.56], [4.97, 7.82, 8.47], [1.01, 11.85, 1.39], [6.42, 13.32, 2.34], [1.17, 7.72, 3.41], [2.93, 13.72, 7.52], [11.2, 8.2, 8.03], [11.74, 6.17, 14.23], [9.21, 3.18, 5.43], [5.02, 4.72, 13.28], [8.95, 11.49, 8.61], [8.04, 6.8, 5.06], [11.95, 7.44, 11.61], [3.68, 0.99, 6.03], [12.93, 9.21, 1.17], [0.34, 2.34, 2.88], [7.44, 7.84, 12.91], [6.62, 12.81, 7.48], [10.0, 14.68, 1.38], [10.47, 11.83, 6.13], [14.18, 11.28, 7.75], [5.0, 11.23, 12.96], [9.38, 4.87, 13.2], [6.1, 4.73, 10.48], [12.82, 13.55, 10.67], [14.7, 10.56, 14.37], [9.61, 0.67, 7.76], [8.46, 14.17, 5.69], [2.58, 9.73, 12.14], [13.29, 5.97, 9.46], [12.42, 9.71, 5.89], [12.51, 2.5, 1.09], [9.95, 0.89, 13.27]], "Te": [[12.84, 5.74, 3.26], [9.75, 9.12, 14.04], [11.39, 4.01, 8.71], [6.71, 9.91, 11.1], [2.39, 9.24, 5.74], [7.35, 2.22, 10.86], [1.34, 14.54, 14.04], [4.47, 13.89, 0.34], [14.6, 6.67, 1.2], [4.49, 11.94, 3.85], [14.67, 10.18, 3.24], [9.45, 14.16, 10.04], [7.94, 12.96, 13.94], [9.6, 8.46, 3.45], [8.92, 6.44, 10.84], [7.29, 4.22, 7.25], [13.27, 3.75, 13.82], [1.74, 8.75, 14.88], [11.97, 10.35, 9.78], [13.78, 0.97, 11.29], [2.09, 0.21, 3.78], [1.31, 0.95, 7.85], [5.44, 9.54, 0.04], [6.32, 2.72, 0.03], [6.67, 1.06, 4.81], [1.13, 12.37, 5.81], [11.07, 5.35, 6.19], [14.64, 8.5, 11.48], [2.92, 5.16, 0.79], [11.12, 11.6, 1.95], [0.44, 12.48, 10.68], [4.62, 3.72, 4.12], [14.49, 14.06, 1.95], [12.11, 12.32, 13.32], [11.26, 0.31, 3.82], [3.25, 10.08, 9.11], [8.4, 8.59, 7.7], [8.59, 4.62, 3.1], [0.15, 4.37, 10.7], [4.36, 14.0, 10.7], [3.91, 3.61, 9.03], [0.41, 4.49, 6.47], [5.58, 7.73, 3.85], [12.64, 14.18, 7.57]]}}, "density": {"method": "The volume that VASP's r²SCAN+rVV10 gave after the learned potential's quench.", "known_error": "It was about 4% under the measured density in 32 chalcogenide glasses and films.", "g_per_cm3": 5.93}, "thermal_conductivity": {"method": "Calculated by the harmonic theory of Allen and Feldman, in r²SCAN+rVV10 without spin, by our plane-wave PAW DFT code. That relaxed the cell's atoms again at its volume, to 0.003 eV/Å, and found its force constants by perturbation theory, at 300 eV and Γ. They were interpolated to 4×4×4 wavevectors, with the long-ranged forces of the Born charges. A mode's diffusivity sums its couplings to the others by the heat flux, and we gave that sum's delta function a Gaussian's standard deviation of 0.27 meV, which is four spacings of the lower half of the modes. The modes have Bose–Einstein statistics, and the structure is frozen at every temperature. Anharmonicity, the long free paths of sound waves, any electrons' heat and a film's interfaces are left out.", "known_error": "It usually reads low, and it failed its check on changes. For about 35 chalcogenide glasses and films at room temperature, it gave a median of about 0.75 of the measured value, and 0.6 to 1.15 for eight in ten. Most bulk selenides read about 0.7, as did Ge₂Sb₂Te₅, the best-measured film, while one laboratory's films and two Te-rich glasses mostly read high. It followed the changes among bulk Ge–Ga–Se glasses, but among like tellurides it did worse than assuming none. Other temperatures are unchecked, and many such glasses soften or crystallise below 600 K.", "at_300_k_w_per_m_k": 0.159, "along_x_y_and_z_at_300_k_w_per_m_k": [0.16, 0.167, 0.149], "by_temperature_w_per_m_k": {"100 K": 0.148, "150 K": 0.154, "200 K": 0.157, "250 K": 0.158, "300 K": 0.159, "400 K": 0.16, "500 K": 0.16, "600 K": 0.16}}, "dielectric_response": {"method": "Perturbation theory in r²SCAN+rVV10 by our DFT code, on one shifted k-point, with the ions' part from the harmonic modes at Γ. One soft mode can dominate that part in a cell.", "known_error": "These weren't checked against measurements, and defect levels in a quenched cell's gap can inflate them. In 99 chalcogenide cells the electronic constant was a median 6% above that of a method in VASP, and the static one 9%. In this cell, the program warned that the k-points may be too few for this response.", "electronic_dielectric_constant": 23.5, "static_dielectric_constant": 55.1, "mean_born_charges_e": {"Sb": 1.77, "Te": -2.25}}, "notes_on_the_results": {"remarks": ["5 of the 6 melts showed Bragg peaks at first, and ended amorphous only when cooled again, faster."]}, "run_times": ["r²SCAN+rVV10 relaxation, perturbation theory with a field and Allen–Feldman sums in our DFT code (100 atoms): 3,289 s on 16 vCPUs (AMD EPYC)."]}